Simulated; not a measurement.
{"formula": "Sr2Ir2In3Sn", "space_group": "Cm", "property": "optical response and colour of a metal", "method": {"name": "r²SCAN", "program": "dft", "known_error": "In our tests on 21 metals, its reflectance near 633 nm missed the measured one by 4 percentage points in the median, but by 19 to 28 in copper, TiN and AuAl₂, and in an earlier test by 38 in VN."}, "notes": ["The spectrum is that of independent particles, without local fields or spin–orbit coupling. The free electrons' damping isn't calculated, but taken as 0.1 eV. The transitions between bands are smeared by 0.1 eV, and their lifetimes, which would smooth peaks and dips, are left out.", "A reflectance is a flat surface's at normal incidence, and the colour is that of its mirror reflection in daylight. They and ε are means over polarisations. The film is free-standing and has that mean ε, and the sunlight is AM1.5G. The sphere is far smaller than the wavelength, and a value for a range is a mean over photon energy.", "The lowest plasmon is taken as the first energy at which ε₁ rises through zero with an ε₂ under 2, or under 5 if that zero is sharp. The strongest peak of energy loss can lie far higher. Over 8 eV ε₁ often grazes zero, so the plasmon can be many eV wide, and another zero could have counted. Its energy hasn't been tested against measurement."], "structure": {"cell": {"a": 11.176, "b": 4.417, "c": 7.883, "beta": 90.48}, "sites": [["Sr", "2a", 0, 0, 0], ["Sr", "2a", 0.1194, 0, 0.5013], ["Ir", "2a", 0.2758, 0, 0.9915], ["Ir", "2a", 0.8404, 0, 0.5041], ["In", "2a", 0.3999, 0, 0.3008], ["In", "2a", 0.4061, 0, 0.6927], ["In", "2a", 0.7177, 0, 0.197], ["Sn", "2a", 0.7188, 0, 0.8039]], "relaxed_in": "r²SCAN", "starting_structure": "a calculated one from the Open Quantum Materials Database"}, "values": {"unscreened_plasma_energy_of_free_electrons_eV": 3.75, "least_unscreened_plasma_energy_over_polarisations_eV": 2.63, "polarisation_of_plasmon_and_onset": "in the direction in which the crystal conducts best", "lowest_plasmon_eV": 12.28, "interband_onset_eV": null, "reflectance_percent": {"450 nm": 45, "550 nm": 46, "633 nm": 53, "650 nm": 55}, "permittivity_at_633_nm": {"ε1": -3.2, "ε2": 12}, "interband_ε2": {"0.5 eV": 50, "0.75 eV": 36, "1 eV": 24, "1.25 eV": 22, "1.5 eV": 19, "2 eV": 11, "3 eV": 11, "5 eV": 5.9}, "plasmonic_quality_−ε1/ε2_at_633_nm": 0.27, "colour_CIELAB": {"L*": 74, "a*": 4, "b*": 3, "C*": 5}, "sunlight_absorbed_by_an_opaque_piece_percent": 44, "daylight_through_a_10_nm_film_percent": 36, "width_of_hyperbolic_range_eV": 0.0, "absorption_of_a_small_sphere_in_water_um2_per_um3": {"400 to 700 nm": 21, "700 to 1350 nm": 6.4}, "mean_interband_ε2_from_800_to_2500_nm": 29}, "ground_state": {"method": "r²SCAN", "program": "dft", "energy_above_hull_meV_per_atom": 0, "magnetic_order": "none"}, "notes_on_the_results": {"notes": ["The free electrons' plasma energy is 3.75 eV (4.3 along b, 4.1 nearly perpendicular to the ab plane and 2.6 at 3° from a). The plasmon is given for light polarised in the direction in which the crystal conducts best. That polarisation's ε₁ first rises through zero at 5.55 eV, but with an ε₂ of 4.9 that is too damped to count as a plasmon. With such a loss a zero counts only if its width is under a fifth of its energy, and this one's width is 2.02 eV. The lowest zero that is sharp, or has little loss, is the plasmon at 12.28 eV.", "For light polarised in the direction in which the crystal conducts best, the ε₂ of the transitions between bands is already over 1 at 0.3 eV, the lowest energy that is looked at, so no onset is given. A clear window, in which it stays under 1 just above the plasmon, is looked for only where the plasmon lies under 5 eV.", "At 633 nm, by axis, ε is −8.7 + 13i along b, −5.0 + 10i along c and 4.0 + 12i along a. Depending on the polarisation, the reflectance runs from 41 to 63%, a contrast of 22 points.", "The absorption of a small sphere of it in water has no strong, clear peak between 0.5 and 5 eV, but rises to 77 μm² per μm³ by 5 eV. The sphere's plasmon needs ε₁ near −3.5 and a small ε₂.", "From 0.89 eV to 3.54 eV, ε₁ is negative for one polarisation and positive for another, and that is the widest of several such stretches. But to count as hyperbolic it has to be larger in size than ε₂ in both, and no such range is 0.05 eV wide. Within that stretch it comes nearest at 2.11 eV, where ε is −4.5 + 11i along b and 5.2 + 13i perpendicular to the bc plane."]}, "run_times": {"this_property": ["r²SCAN single point with independent-particle optics (8 atoms, 320 k-points, 75 empty bands, k·p interpolation between the k-points): 24 min on 16 vCPUs (AMD EPYC)."]}}